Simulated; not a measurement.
{"formula": "CrF2", "space_group": "P2_1/c", "property": "relaxed structure and ground state", "method": {"name": "optB86b-vdW", "program": "VASP 6.6.1", "in_general": "The crystal is relaxed with density functional theory in VASP, a plane-wave PAW code, using optB86b-vdW, a nonlocal van der Waals functional, with spin. DFT starts from a learned potential's guess (PET-MAD or PET-OMat) where that lies near the starting structure, and from the starting structure too where the guess goes far. A few collinear magnetic orders are tried wherever a moment survives, and the relaxation keeps the starting symmetry unless such an order lowers it. All this is at 0 K, for perfectly ordered crystals, without zero-point energy, spin–orbit coupling or a Hubbard U. VASP gives the energies, forces and stresses, and our own optimiser moves the atoms and the cell, with the stress corrected for the finite cutoff.", "caveats": ["This functional's exchange is a GGA's, which makes a magnetic insulator's gap far too narrow, or closes it. In our test rev-vdW-DF2 gave NiCl₂ 1.0 eV, where HSE06 gave 4.2."]}, "notes": ["This functional's exchange is a GGA's, which makes a magnetic insulator's gap far too narrow, or closes it. In our test rev-vdW-DF2 gave NiCl₂ 1.0 eV, where HSE06 gave 4.2."], "caution": "Some of these results are doubtful; see the notes after them.", "values": {"volume_Å3_per_atom": 13.16, "density_g_per_cm3": 3.78, "formation_energy_eV_per_atom": -2.299, "band_gap_eV": 0.78, "least_direct_gap_eV": 0.87, "magnetic_order": "ferromagnetic", "net_spin_moment_μB_per_formula_unit": 4.0, "largest_atomic_spin_moment_μB": 3.06}, "structure": {"cell": {"a": 3.587, "b": 4.668, "c": 5.506, "beta": 121.05}, "sites": [["Cr", "2a", 0, 0, 0], ["F", "4e", 0.2437, 0.1952, 0.791]], "relaxed_in": "optB86b-vdW", "starting_structure": "a measured one from the Crystallography Open Database", "before_relaxation": {"space_group": "P2_1/c", "cell": {"a": 3.505, "b": 4.718, "c": 5.561, "beta": 122.27}, "sites": [["Cr", "2a", 0, 0, 0], ["F", "4e", 0.253, 0.203, 0.797]]}}, "measured": ["Measured at an unlisted temperature: a = 3.505 Å, b = 4.718 Å, c = 5.561 Å and β = 122.27° (Wyckoff, Crystal Structures, volume 1, 1963; COD 9009095). The relaxed volume is 1.6% larger. In the measured cell, the relaxed fractional coordinates put every atom within 0.05 Å of its measured place."], "notes_on_the_results": {"notes": ["Relaxed CrF₂: space group P2_1/c, 6 atoms in the primitive cell, 13.16 Å³ per atom, 3.78 g/cm³", "Neighbours: Cr has 6 F (2 at 1.98, 2 at 1.99 and 2 at 2.51 Å) [CrF₆ octahedron, uneven bonds, angles 75 to 105°]. F has 3 Cr (1 at 1.98, 1 at 1.99 and 1 at 2.51 Å, the nearest two 131° apart). The shortest Cr–Cr distance is 3.59 Å.", "The strongest bonds, judged by their lengths, form a three-dimensional network, which would be layers without the Cr–F bonds of 2.51 Å or more.", "Formation energy: −2.299 eV per atom, from antiferromagnetic bcc Cr (space group Im-3m) and F₂ molecules.", "Magnetism: undecided, since the lowest states are too close to rank with confidence. One has opposed spins and no net moment, and the results here are for another, which is ferromagnetic, with a net moment of 4.00 μB per formula unit (μ₀M = 1.180 T). The moments within atomic spheres, whose radii are about 0.4 of each atom's shortest bond and so grow with it, are Cr 3.06 μB.", "This is the lowest state found from 11 collinear starts. On the structure relaxed from parallel spins, rougher runs with fewer k-points give the states these energies in meV per Cr, by the share of Cr–Cr pairs that are opposed: parallel, 0; none at 3.59 Å, half at 3.61 Å and none at 4.66 Å, +1.1; none at 3.59 Å, half at 3.61 Å and all at 4.66 Å, +1.2; none at 3.59 Å, all at 3.61 Å and none at 4.66 Å, +2.5; all at 3.59 Å, all at 3.61 Å and none at 4.66 Å, +7.7. With each relaxed and with the full k-points, the best other state lies 0.2 meV per Cr higher. The gap depends on the order: in optB86b-vdW and on the same k-points, the other state, with opposed spins and no net moment, has a gap that is 0.44 eV wider. The list leaves out further states, from +3.8 up.", "Band gap (optB86b-vdW): 0.78 eV, indirect, from the zone-boundary point k = (0, 0.5, 0.5) to a point near k = (0.28, 0, −0.1). Both edges belong to the majority spin. The least direct gap within one spin is 0.87 eV, at a point near k = (0.17, 0, −0.05). Here k is in the reciprocal axes of the conventional cell."]}, "run_times": {"this_calculation": ["VASP, optB86b-vdW single point, 16 runs (spin-polarised): from 35 s (6 atoms, 112 k-points, light settings) to 2.2 min (12 atoms, 56 k-points, light settings) on 16 vCPUs, summing to 19 min.", "VASP, optB86b-vdW single point (24 atoms, 32 k-points, spin-polarised, light settings): 2.3 min on 32 vCPUs (AMD EPYC).", "The learned potential PET-OMat, finite-difference Hessian to precondition DFT's relaxation, 8 runs: from 7 s to 10 s (both of those: 6 atoms) on 4 vCPUs (AMD EPYC), summing to 70 s.", "VASP, optB86b-vdW relaxation, 8 runs (spin-polarised): from 2.5 min (6 atoms, 60 k-points, 4 steps) to 8.5 min (12 atoms, 144 k-points, 3 steps) on 16 vCPUs, summing to 40 min.", "VASP, optB86b-vdW single point with band energies (6 atoms, 288 k-points, bands at 480 k-points, spin-polarised): 4.0 min on 16 vCPUs (Intel Xeon).", "Together these used 18 vCPU-hours."]}}